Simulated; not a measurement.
{"formula": "Ba2GaSb2", "space_group": "C2/m", "property": "relaxed structure and formation energy", "method": {"name": "r²SCAN+rVV10", "program": "dft"}, "notes": ["A learned potential took the relaxation's first steps, and DFT finished it. No distortion of lower symmetry was looked for, except any that an order of spins or orbitals brings, so the crystal may be unstable against one.", "The values with spin–orbit coupling rest on a further run, with no atom moved. All the others leave it out.", "The hull is built from a list of measured and predicted phases of these elements, in the same method. Most of those were relaxed by a learned potential and then loosely by DFT, which in a few left the potential's cell as it was.", "The states at the Fermi level are averaged over about 0.1 eV.", "A label such as Ba1 counts that element's sites, in the structure's order.", "The formation energy is relative to bcc Ba, α-Ga and rhombohedral Sb.", "Our list of phases has no other structure of this formula, so none was compared."], "values": {"formation_energy_eV_per_atom": -0.957, "energy_above_hull_meV_per_atom": 100, "cohesive_energy_eV_per_atom": 3.57, "band_gap_eV": 0.0, "states_at_fermi_level_per_eV_per_atom": 0.62, "unenhanced_sommerfeld_coefficient_mJ_per_K2_per_mol_of_atoms": 1.46, "density_g_per_cm3": 5.61, "volume_Å3_per_atom": 34.82, "magnetic_order": "none", "formation_energy_with_spin_orbit_eV_per_atom": -0.96, "band_gap_with_spin_orbit_eV": 0.0, "states_at_fermi_level_with_spin_orbit_per_eV_per_atom": 0.6, "dimensions_of_bonding": 3, "is_polar": false, "nearest_neighbours_Å": {"Ga–Sb": 2.65, "Ba–Ga": 3.37, "Ba–Sb": 3.54}, "neighbours": {"Ba1": "2 Ga at 3.37 Å, 6 Sb (3 at 3.56, 1 at 3.71 and 2 at 3.75 Å) and 1 Ba at 3.65 Å", "Ba2": "7 Sb (3 at 3.54, 2 at 3.73 and 2 at 3.74 Å) and 3 Ga (1 at 3.60 and 2 at 3.80 Å)", "Ga": "3 Sb (1 at 2.65 and 2 at 2.70 Å) and 5 Ba (2 at 3.37, 1 at 3.60 and 2 at 3.80 Å)", "Sb1": "2 Ga at 2.70 Å (114° apart) and 6 Ba at 3.54 to 3.74 Å", "Sb2": "1 Ga at 2.65 Å and 7 Ba (2 at 3.54, 3 at 3.56 and 2 at 3.75 Å)"}, "shortest_distances_of_other_pairs_Å": {"Sb–Sb": 3.97}, "lowest_mixture_of_other_formulas": [{"formula": "Ba3GaSb3", "space_group": "Pnma", "share_of_atoms": 0.875, "formation_energy_eV_per_atom": -1.123, "structure_is_from": "the Materials Project"}, {"formula": "BaGa4", "space_group": "I4/mmm", "share_of_atoms": 0.062, "formation_energy_eV_per_atom": -0.527, "structure_is_from": "the Materials Project"}, {"formula": "BaGa2Sb2", "space_group": "Pnma", "share_of_atoms": 0.062, "formation_energy_eV_per_atom": -0.664, "structure_is_from": "the Materials Project"}], "energy_above_that_mixture_meV_per_atom": 100}, "structure": {"cell": {"a": 12.857, "b": 4.519, "c": 13.156, "beta": 114.35}, "sites": [["Ba", "4i", 0.0786, 0, 0.4117], ["Ba", "4i", 0.3322, 0, 0.8557], ["Ga", "4i", 0.4265, 0, 0.217], ["Sb", "4i", 0.0768, 0, 0.8963], ["Sb", "4i", 0.3285, 0, 0.359]], "relaxed_in": "r²SCAN+rVV10", "before_relaxation": {"source": "a calculated one from the Alexandria database", "space_group": "C2/m", "cell": {"a": 13.011, "b": 4.641, "c": 13.199, "beta": 114.33}, "sites": [["Ba", "4i", 0.0801, 0, 0.4105], ["Ba", "4i", 0.3254, 0, 0.8534], ["Ga", "4i", 0.4269, 0, 0.2141], ["Sb", "4i", 0.069, 0, 0.8952], ["Sb", "4i", 0.3323, 0, 0.3614]]}}, "notes_on_the_results": {"notes": ["No moments survive from a start with parallel spins."], "on_the_method": {"known_error": "On compounds with a large volume per atom in our tests, it missed measured formation enthalpies by 0.06 eV per atom and volumes by 1.7% on average. Its competing phases and elements may have used any of our builds. Put on one zero, their energies agreed within 0.13 meV per atom in nine of ten, but about one magnetic run in fifty ended in another state."}}, "run_times": {"relaxation_and_ground_state": ["The learned potential PET-MAD, first guess at the structure, which DFT may not use (10 atoms): 12 s on 4 vCPUs (AMD EPYC).", "r²SCAN+rVV10 single point (10 atoms, 30 k-points, spin-polarised): 42 s on 4 vCPUs (Intel Xeon).", "r²SCAN+rVV10 single point, 3 runs (10 atoms): from 8 s (120 k-points, light settings) to 22 s (120 k-points, spin-polarised, light settings) on 16 vCPUs (Intel Xeon), summing to 49 s.", "r²SCAN+rVV10 relaxation (10 atoms, 135 k-points, 10 steps): 29 s on 16 vCPUs (Intel Xeon).", "r²SCAN+rVV10 single point with band energies (10 atoms, 135 k-points, bands at 205 k-points): 34 s on 16 vCPUs (Intel Xeon).", "r²SCAN+rVV10 single point with density of states (10 atoms, 54 k-points, 432-point k-mesh for the density of states): 16 s on 16 vCPUs (Intel Xeon).", "r²SCAN+rVV10+SOC single point with density of states (10 atoms, 54 k-points, 432-point k-mesh for the density of states): 59 s on 16 vCPUs (Intel Xeon).", "Together these used 53 vCPU-minutes."]}}